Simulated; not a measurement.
{"material": "amorphous Si₈₉Ba₁₁ oxynitride with 75% N", "family": "silicate glasses and oxynitrides", "design": {"base": "Si", "second": "Ba", "second_percent": 11, "third": null, "third_percent": 0, "fourth": null, "fourth_percent": 0, "nitrogen": 75}, "nominal_atomic_percent": {"Ba": 4.63, "N": 43.42, "O": 14.47, "Si": 37.48}, "method": "One cell of this glass, which learned potentials quenched from the melt and DFT then relaxed. One cell's values scatter about the glass's. Springs kept the hot anions from pairing. So fast a quench leaves more disorder than a real glass has, and the composition may really crystallise or unmix. VASP then calculated the cells in r²SCAN+rVV10 at one k-point, without spin. A cell counts as relaxed if no force is over 0.15 eV/Å. A learned potential proposes how the ions follow a strain or a field, and directions in which it slides are pinned. That can leave one cell's modulus a fifth too high. The moduli are Voigt's averages, an upper bound. Neighbours are counted within 1.32 times the cation's usual distance to its three nearest anions, and their means are over the cations. The mean bond length averages each kind of bond's median. The formation energy is from the elements' crystals and molecules, whose runs had their own cutoff and k-meshes, with no correction. The electrons' responses are plain r²SCAN's. The spectrum is of independent electrons on a finer mesh, with the empty bands raised by HSE06's shift. Tauc's line is fitted where α is 30,000 to 200,000 per cm, and no gap is given where it ends well below the cells' lowest transitions. The index is at 633 nm, from ε∞ in a finite field, with that spectrum's dispersion.", "check_against_measurements": {"summary": "Against measurements on dense films and bulk glasses of oxides and oxynitrides, this method's mean error, and its root-mean-square error in a change, were: density 1% low and 5% (45 cases); Young's modulus 18% low and 21% (29 cases); index 1% high and 3% (34 cases); dielectric constant κ 3% low and 37% (76 cases); Tauc gap 13% low and 23% (31 cases, and 1 with no value). Over amorphous materials of all sorts, they were 1% high and 2% for 50 bond lengths, and 1% high and 13% for 53 coordination numbers. No formation energy or thermal conductivity was compared.", "properties": {"density": {"bar": "met", "least_change_taken_as_resolved": "12%"}, "Young's modulus": {"bar": "missed, with an error in a change of 21% (23% among films), against a bar of 11% and 64% for predicting no change", "least_change_taken_as_resolved": "26%"}, "refractive index": {"bar": "missed, with an error in a change of 4.1% among films, against a bar of 3.5% and 19% for predicting no change", "least_change_taken_as_resolved": "7%"}, "dielectric constant κ": {"bar": "missed, with an error in a change of 37% (45% among films), against a bar of 15% and 90% for predicting no change", "least_change_taken_as_resolved": "57%"}, "Tauc gap": {"bar": "missed, with an error in a change of 23%, against a bar of 9% and 39% for predicting no change", "least_change_taken_as_resolved": "26%"}, "mean bond length": {"bar": "missed, with an error in a change of 2.7% among films, against a bar of 2% and 22% for predicting no change", "least_change_taken_as_resolved": "4%"}, "mean coordination number": {"bar": "missed, with an error in a change of 13% (15% among films), against a bar of 10% and 69% for predicting no change", "least_change_taken_as_resolved": "17%"}}}, "atoms_in_the_cell": {"Ba": 4, "N": 44, "O": 14, "Si": 38}, "density_g_per_cm3": 3.063, "youngs_modulus_gpa": 149.25, "mean_coordination": 4.357, "mean_bond_length_angstrom": 1.945, "formation_energy_ev_per_atom": -1.478, "bulk_modulus_gpa": 101.185, "shear_modulus_gpa": 59.502, "failures": [], "structure_from_the_learned_potential": {"cubic_cell_side_angstrom": 11.033, "positions_angstrom": {"Ba": [[3.679, 5.627, 7.282], [3.692, 9.987, 10.223], [1.878, 7.311, 3.351], [5.839, 2.523, 7.825]], "N": [[8.549, 6.983, 6.699], [6.388, 8.903, 6.504], [2.206, 4.498, 5.166], [4.071, 4.445, 1.307], [11.025, 5.066, 10.952], [1.126, 1.696, 4.852], [8.137, 6.187, 3.987], [6.817, 5.29, 8.439], [8.831, 9.665, 0.005], [5.045, 11.001, 5.478], [8.585, 7.014, 10.3], [3.609, 8.13, 5.629], [10.839, 7.702, 9.579], [2.323, 3.233, 0.164], [3.562, 2.26, 6.055], [8.399, 4.524, 6.222], [8.904, 9.784, 5.471], [5.42, 9.143, 3.587], [0.04, 3.455, 6.622], [10.914, 2.724, 9.498], [9.236, 1.819, 5.355], [7.458, 0.334, 7.16], [1.335, 4.892, 2.336], [5.182, 1.23, 2.874], [9.749, 5.172, 8.524], [0.72, 8.7, 6.819], [4.594, 0.157, 7.864], [6.153, 8.416, 0.518], [7.287, 2.475, 2.143], [6.503, 10.419, 9.57], [6.476, 5.551, 0.381], [9.614, 1.361, 0.821], [2.237, 10.651, 6.342], [5.521, 6.708, 2.591], [10.681, 5.859, 5.044], [3.054, 10.998, 3.665], [7.093, 0.014, 1.167], [5.959, 4.446, 3.277], [10.546, 0.504, 6.891], [6.637, 2.593, 5.107], [2.851, 2.689, 3.078], [8.726, 9.278, 8.307], [2.648, 8.032, 8.337], [4.674, 4.155, 9.615]], "O": [[0.427, 10.155, 4.226], [8.847, 0.98, 9.223], [3.162, 0.656, 1.014], [5.77, 6.685, 5.216], [1.368, 4.507, 8.762], [9.959, 8.187, 3.624], [9.711, 3.879, 2.072], [3.62, 8.44, 1.578], [8.49, 3.215, 10.76], [9.304, 10.533, 2.764], [8.038, 7.532, 1.829], [10.288, 6.409, 2.026], [5.231, 2.147, 0.248], [0.887, 10.091, 8.887]], "Si": [[7.32, 7.095, 0.447], [5.881, 10.528, 6.893], [8.74, 2.815, 1.334], [2.548, 2.845, 4.84], [9.545, 2.009, 10.229], [6.254, 2.778, 3.516], [3.355, 1.183, 2.468], [10.894, 4.975, 1.629], [9.304, 8.544, 9.797], [4.072, 3.391, 10.983], [2.527, 3.877, 1.875], [8.127, 3.056, 5.503], [0.684, 10.385, 7.269], [3.76, 0.651, 6.462], [5.442, 5.22, 1.795], [1.045, 3.83, 10.271], [8.14, 8.642, 6.734], [10.09, 6.134, 9.935], [6.997, 9.821, 11.021], [4.791, 10.724, 3.88], [9.058, 5.944, 5.406], [5.127, 8.274, 2.049], [0.627, 4.671, 5.511], [9.1, 7.04, 2.883], [8.909, 0.302, 6.213], [10.885, 1.905, 5.941], [1.683, 0.073, 4.661], [7.888, 10.767, 8.743], [9.873, 9.723, 4.052], [10.902, 3.924, 8.227], [5.263, 8.294, 5.248], [8.268, 5.544, 7.679], [0.99, 8.387, 8.56], [6.409, 6.0, 3.891], [6.16, 1.387, 1.402], [8.862, 10.908, 1.237], [6.08, 5.005, 9.851], [2.529, 8.725, 6.732]]}}, "structure_relaxed_by_dft": {"cubic_cell_side_angstrom": 11.003, "positions_angstrom": {"Ba": [[3.722, 5.611, 7.239], [3.687, 9.937, 10.182], [1.825, 7.346, 3.328], [5.825, 2.52, 7.816]], "N": [[8.521, 6.961, 6.675], [6.364, 8.876, 6.499], [2.216, 4.507, 5.143], [4.058, 4.435, 1.298], [10.996, 5.034, 10.93], [1.135, 1.688, 4.838], [8.111, 6.156, 3.97], [6.771, 5.306, 8.408], [8.813, 9.646, 10.997], [5.009, 10.975, 5.483], [8.563, 6.996, 10.274], [3.592, 8.1, 5.592], [10.823, 7.662, 9.558], [2.314, 3.221, 0.163], [3.536, 2.276, 6.086], [8.368, 4.498, 6.213], [8.871, 9.752, 5.457], [5.434, 9.122, 3.587], [0.032, 3.453, 6.579], [10.899, 2.703, 9.453], [9.213, 1.808, 5.306], [7.43, 0.344, 7.129], [1.347, 4.898, 2.342], [5.176, 1.226, 2.872], [9.709, 5.146, 8.506], [0.724, 8.668, 6.811], [4.574, 0.166, 7.865], [6.123, 8.391, 0.505], [7.276, 2.464, 2.148], [6.479, 10.376, 9.512], [6.46, 5.53, 0.391], [9.599, 1.355, 0.821], [2.227, 10.621, 6.323], [5.49, 6.69, 2.593], [10.65, 5.851, 5.011], [3.05, 10.952, 3.648], [7.073, 0.013, 1.14], [5.923, 4.421, 3.283], [10.513, 0.503, 6.868], [6.601, 2.556, 5.107], [2.847, 2.679, 3.079], [8.714, 9.258, 8.284], [2.672, 7.993, 8.309], [4.649, 4.154, 9.582]], "O": [[0.422, 10.12, 4.212], [8.79, 1.025, 9.184], [3.172, 0.67, 0.997], [5.749, 6.648, 5.223], [1.366, 4.505, 8.721], [9.944, 8.157, 3.607], [9.703, 3.861, 2.102], [3.609, 8.457, 1.588], [8.488, 3.226, 10.745], [9.265, 10.509, 2.765], [8.011, 7.534, 1.827], [10.253, 6.393, 2.0], [5.234, 2.151, 0.236], [0.886, 10.053, 8.876]], "Si": [[7.295, 7.076, 0.449], [5.858, 10.496, 6.894], [8.73, 2.806, 1.352], [2.546, 2.848, 4.839], [9.533, 2.01, 10.205], [6.23, 2.754, 3.518], [3.346, 1.177, 2.463], [10.876, 4.956, 1.636], [9.295, 8.519, 9.766], [4.058, 3.378, 10.95], [2.522, 3.866, 1.877], [8.094, 3.04, 5.47], [0.675, 10.351, 7.255], [3.73, 0.66, 6.475], [5.424, 5.2, 1.799], [1.047, 3.815, 10.23], [8.118, 8.62, 6.722], [10.06, 6.099, 9.917], [6.971, 9.788, 10.968], [4.784, 10.69, 3.882], [9.029, 5.919, 5.392], [5.12, 8.259, 2.049], [0.635, 4.671, 5.478], [9.074, 7.015, 2.871], [8.876, 0.307, 6.184], [10.853, 1.899, 5.906], [1.681, 0.068, 4.642], [7.874, 10.749, 8.707], [9.836, 9.688, 4.044], [10.868, 3.911, 8.189], [5.251, 8.267, 5.242], [8.238, 5.532, 7.662], [1.009, 8.34, 8.541], [6.381, 5.972, 3.889], [6.149, 1.386, 1.393], [8.839, 10.875, 1.232], [6.049, 5.006, 9.829], [2.53, 8.694, 6.708]]}}, "run_times": ["melt and quench on the learned potential PET-MAD-S 1.6 (with VASP's single points, to correct its pressure), 6 runs (100 to 102 atoms): 3,516 to 5,171 s each on 4 vCPUs (AMD EPYC, Intel Xeon).", "r²SCAN+rVV10 relaxation in VASP, 6 runs (100 to 102 atoms): 216 to 1,214 s each on 16 vCPUs (AMD EPYC, Intel Xeon).", "r²SCAN response to a field in VASP, 4 runs (100 to 102 atoms): 518 to 719 s each on 16 vCPUs (AMD EPYC, Intel Xeon).", "r²SCAN+rVV10 force constants in VASP, 4 runs (100 to 102 atoms): 513 to 647 s each on 16 vCPUs (AMD EPYC, Intel Xeon).", "r²SCAN+rVV10 elastic constants in VASP, 6 runs (100 to 102 atoms): 502 to 911 s each on 16 vCPUs (AMD EPYC, Intel Xeon).", "HSE06 levels in VASP, 4 runs (100 to 102 atoms): 113 to 181 s each on 16 vCPUs (AMD EPYC, Intel Xeon).", "r²SCAN optical spectrum in VASP, 4 runs (100 to 102 atoms): 324 to 770 s each on 16 vCPUs (AMD EPYC, Intel Xeon)."]}